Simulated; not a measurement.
{"property": "formation energy and charge levels of a defect in a 2D semiconductor or insulator", "host": "monolayer arsenene (buckled honeycomb)", "formula": "As", "defect": "a vacancy on a site of As beside a vacancy on a site of As", "symbol": "v_As–v_As", "series": ["Atoms on a site of As, beside a vacancy on a site of As, in monolayer arsenene, with what is put in changing", "Monolayers with a vacancy on the site of an atom beside a vacancy on the site of an atom, with the host changing"], "method": "Plane-wave PAW DFT in our DFT code, on a free-standing monolayer that repeats only in its plane, with no symmetry and no vibrations. r²SCAN+rVV10 made 61 rough relaxations in a cell of 32 sites at one k-point, from different sites, remade bonds, random moves and net spins, and from the lowest neutral shapes among 120 relaxations in the learned potential PET-MAD and in another. r²SCAN+rVV10 relaxed the lowest few at each charge in the main cell of 72 sites at Γ, and HSE06, which has no dispersion here, relaxed the lowest few of those, and each charge's shape at the next. r²SCAN+rVV10 also tried HSE06's lowest. rev-vdW-DF2 relaxed only r²SCAN+rVV10's lowest, or failing that HSE06's. Each of these three functionals has its own lattice, which is held. Forces were brought under 0.025 eV/Å. The charges from −2 to +2 were tried. The screened hybrid is a single point on HSE06's structure. It is r²SCAN with a share of exact exchange that follows the sheet's calculated screening, from 8% at short range to 100% at long range. Spin–orbit coupling is only in the values that name it, which are single points with any moment along the normal. Each listed charge's lowest state in the main cell was tested by our DFT code's search for lower electronic states. A charged cell is corrected to a lone defect by our own form of the dielectric-slab correction (after Komsa and others, Phys. Rev. X 4, 031044), with r²SCAN+rVV10's static polarisabilities and the far atoms' potentials.", "lab_check_and_known_error": "This kind missed its lab check for levels, sites and ionisation energies, and passed it for the type of doping. The levels were measured by tunnelling in Mo and W dichalcogenides on substrates, while these sheets are free, and are themselves uncertain by 0.1 to 0.35 eV. With spin–orbit shifts added, HSE06's one-electron levels missed 21 measured depths by 0.30 eV on average (14% of the gap, against a mark of 10%), mostly by being shallower, and ordered 87% of clearly different pairs rightly. Its charge transition levels missed 12 by 0.29 eV (15%), the screened hybrid's by 0.27 (14%), and both ordered only 55% rightly. HSE06 had the measured type of doping in 24 of 26 cases, and the site, shape or spin in 10 of 14, some of them measured on thicker crystals, and two hosts' ionisation energies missed by 3% on average. Before doubtful measurements were set aside those were 25 of 29, 10 of 15 and, for three hosts, 6%. No formation energy was checked against a measurement. In r²SCAN+rVV10, and mostly in Mo and W dichalcogenides, a cell about twice as large moved formation energies and levels by 0.02 eV on average (under 1% of the mean energy or gap), though a shallow carrier's can move by 0.2. In that functional VASP repeated 49 formation energies to 0.02 eV on average (0.7% of their mean size), and 99 levels to under 0.01 eV (0.3% of the gap). In 59 cases from across this kind, a search with three times the starts found an HSE06 state that was over 0.1 eV lower (4% of a typical gap) at 10 of 195 charges, by up to 0.85 eV, though at none in a Mo or W dichalcogenide.", "definitions": "A defect counts as named while its guests stay near their sites and no other atom leaves its own by most of a bond. Other defects of the same atoms, such as swaps, weren't searched in full. Charge transition levels are thermodynamic, between the lowest shapes and spins found at each charge, and include the weakly screened energy of charging a sheet in vacuum. Of the band gaps, only the screened hybrid's and G₀W₀'s have that energy too, so a level just beyond another method's edge (a negative depth) can be inside a free sheet's gap. The screened hybrid's depths can be a few tenths of an eV too large, as its gap is mostly wider than G₀W₀'s and lacks spin–orbit coupling. A substrate or a dielectric would narrow the gap, and make donors and acceptors shallower. A carrier spreads over the cell if its mean weight on the outer half of the atoms is over 60% of that on all. A charge that is only such a carrier isn't counted, and a method that doesn't hold a charge has no value for its levels. A defect that is positive at mid-gap acts as a donor, and one that is negative as an acceptor, while a neutral one may still be a deep trap. There two charges are given where a level lies within 0.1 eV, and a neutral defect's spread carrier counts as given up. The screening length is 2π times the in-plane polarisability. One-electron levels are Kohn–Sham eigenvalues above that method's valence band, aligned by the far atoms with no charge correction. They're among the ten bands on either side of the last filled one, less those that spread over the cell. Without spin or spin–orbit coupling each holds two electrons. HSE06's solid reservoirs have r²SCAN+rVV10's cells, which are scaled to its own minimum unless they hold layers, chains or molecules. In a limit that is rich in one of the host's elements, the monolayer sets the other's, and no further compound is considered. A method in which the monolayer is unstable against its elements has no such limits. Heights count from the bent sheet, and nearest atoms are in Å from the defect's middle, with z along the normal. Moments are Hirshfeld's. A small v is a vacancy.", "notes": ["v_As–v_As(0) was 1.05 eV lower, in r²SCAN+rVV10's search, in a cell that had distorted as a whole, which isn't counted.", "v_As–v_As(-2) has opposed moments in HSE06, which favours them, so it may be a broken-symmetry stand-in for the true spin state. Its largest moment is 0.3 μB there, and 0.3 in r²SCAN+rVV10.", "In HSE06 the level to the charge +2 lies well inside the valence band, and isn't listed.", "In the screened hybrid the charge +1 is stable over less than 0.15 eV, which is within the method's error."], "host_values": {"lattice_constants_Å": {"HSE06": [3.566], "r²SCAN+rVV10": [3.562], "rev-vdW-DF2": [3.593]}, "bonds_in_HSE06_Å": {"As–As": [2.47]}, "band_gap_eV": {"HSE06": 2.27, "screened hybrid": 3.08, "r²SCAN+rVV10": 1.92, "rev-vdW-DF2": 1.56, "r²SCAN+rVV10 with spin–orbit coupling": 1.8, "G₀W₀ from r²SCAN, on HSE06's structure": 3.05}, "valence_band_from_the_vacuum_eV": {"HSE06": -5.86, "screened hybrid": -6.29, "r²SCAN+rVV10": -5.67, "rev-vdW-DF2": -5.49, "r²SCAN+rVV10 with spin–orbit coupling": -5.54}, "static_screening_length_in_r²SCAN+rVV10_Å": 25.6}, "formation_energy_when_neutral_eV": {"caution": "Some of these results are doubtful; see the notes after them.", "from solid As (R-3m)": {"HSE06": 2.56, "r²SCAN+rVV10": 2.35, "rev-vdW-DF2": 1.94}, "with As from the monolayer itself": {"HSE06": 2.51, "r²SCAN+rVV10": 2.54, "rev-vdW-DF2": 2.19}, "notes_on_the_results": {"caution": ["The defect overlaps its images, so this value depends on the cell's size. In r²SCAN+rVV10 it moves by +0.40 eV from Γ to the zone's boundary."]}}, "energy_to_part_it_into_its_two_neutral_defects_eV": {"HSE06": 1.79, "r²SCAN+rVV10": 1.67, "rev-vdW-DF2": 1.62}, "charge_with_the_Fermi_level_at_mid_gap": {"HSE06": "0", "screened hybrid": "0", "r²SCAN+rVV10": "0", "rev-vdW-DF2": "0"}, "charges_stable_within_the_gap": {"HSE06": [0, -1], "screened hybrid": [1, 0, -1]}, "charge_transition_levels": [{"transition": "(+1/0)", "caution": "Some of these results are doubtful; see the notes after them.", "from_the_vacuum_eV": {"HSE06": -6.24, "screened hybrid": -6.29}, "above_the_valence_band_eV": {"HSE06": -0.39, "screened hybrid": 0.0}, "below_the_conduction_band_eV": {"HSE06": 2.66, "screened hybrid": 3.08}, "notes_on_the_results": {"caution": ["At the charge +1 the carrier is lower when spread over the cell in HSE06, where a higher state that holds it is counted."]}}, {"transition": "(0/-1)", "from_the_vacuum_eV": {"HSE06": -3.87, "screened hybrid": -4.0, "r²SCAN+rVV10": -4.0, "rev-vdW-DF2": -3.98, "r²SCAN+rVV10 with spin–orbit coupling": -4.0}, "above_the_valence_band_eV": {"HSE06": 1.98, "screened hybrid": 2.29, "r²SCAN+rVV10": 1.67, "rev-vdW-DF2": 1.51, "r²SCAN+rVV10 with spin–orbit coupling": 1.54}, "below_the_conduction_band_eV": {"HSE06": 0.29, "screened hybrid": 0.79, "r²SCAN+rVV10": 0.25, "rev-vdW-DF2": 0.05, "r²SCAN+rVV10 with spin–orbit coupling": 0.25}}, {"transition": "(-1/-2)", "from_the_vacuum_eV": {"HSE06": -3.03, "screened hybrid": -3.1, "r²SCAN+rVV10": -3.01, "rev-vdW-DF2": -3.03, "r²SCAN+rVV10 with spin–orbit coupling": -3.0}, "above_the_valence_band_eV": {"HSE06": 2.83, "screened hybrid": 3.19, "r²SCAN+rVV10": 2.66, "rev-vdW-DF2": 2.46, "r²SCAN+rVV10 with spin–orbit coupling": 2.54}, "below_the_conduction_band_eV": {"HSE06": -0.55, "screened hybrid": -0.11, "r²SCAN+rVV10": -0.74, "rev-vdW-DF2": -0.89, "r²SCAN+rVV10 with spin–orbit coupling": -0.75}}], "agreement_of_the_methods": "HSE06, r²SCAN+rVV10 and rev-vdW-DF2 agree on the sign of the formation energy from the elements, and span 0.62 eV, or 24% of the largest. HSE06, screened hybrid, r²SCAN+rVV10 and rev-vdW-DF2 agree on its charge at mid-gap. From the vacuum, the 2 functionals' (+1/0) levels span 0.05 eV, or 2% of HSE06's gap. From the vacuum, the 4 functionals' (0/-1) levels span 0.13 eV, or 6% of HSE06's gap. From the vacuum, the 4 functionals' (-1/-2) levels span 0.09 eV, or 4% of HSE06's gap.", "states": [{"charge": 1, "method": "HSE06", "net_spin_μB": 1, "structure": "A site of As is empty, and around it As–As is 2.71 Å, against 3.57 Å in the perfect sheet. A site of As is empty, and around it As–As is 2.71 Å, against 3.57 Å in the perfect sheet. The two sites are 2.46 Å apart. Of the host's atoms, these have drawn together: As–As from 3.57 to 2.71 Å (×2).", "largest_moments_μB": ["As 0.42", "As 0.20", "As 0.08", "As 0.08"], "one_electron_levels_in_the_gap_eV": {"HSE06": ["1.25: up, empty", "1.95: up, empty", "0.41: down, empty", "1.42: down, empty", "1.97: down, empty"]}, "charge_correction_eV": 0.68, "nearest_atoms": ["As 1.28 2.16 -0.47", "As -2.58 0.06 0.72", "As -1.24 -2.30 0.73", "As 2.69 -0.15 -0.69", "As -2.50 2.13 -0.75", "As 0.65 -3.21 -0.69", "As 2.45 -2.22 0.70", "As -0.74 3.22 0.54", "As -4.50 -0.66 -0.63", "As -2.81 -3.58 -0.65", "As 4.53 0.63 0.72", "As 2.87 3.58 0.68"], "next_states_found": [{"higher_by_eV": {"HSE06": 0.09}, "net_spin_μB": 1, "structure": "One As lies 1.24 Å inwards and 0.73 Å sideways from a site of As, with 3 As at 2.46 (×2) and 2.71 Å. A site of As is empty, and around it As–As is 2.71 Å, against 3.57 Å in the perfect sheet. A site of As is empty. Of the host's atoms, these have drawn together: As–As from 3.57 to 2.71 Å. The sheet bends by 0.3 Å across the cell."}, {"higher_by_eV": {"HSE06": 0.42}, "net_spin_μB": 3, "structure": "A site of As is empty, and around it As–As is 3.50 Å, against 3.57 Å in the perfect sheet. A site of As is empty, and around it As–As is 3.50 Å, against 3.57 Å in the perfect sheet. The two sites are 2.46 Å apart."}]}, {"charge": 0, "method": "HSE06", "net_spin_μB": 0, "structure": "A site of As is empty, and around it As–As is 2.71 Å, against 3.57 Å in the perfect sheet. A site of As is empty, and around it As–As is 2.70 Å, against 3.57 Å in the perfect sheet. The two sites are 2.46 Å apart. Of the host's atoms, these have drawn together: As–As from 3.57 to 2.70 Å and As–As from 3.57 to 2.71 Å.", "one_electron_levels_in_the_gap_eV": {"HSE06": ["1.80: empty", "2.16: empty"], "r²SCAN+rVV10 with spin–orbit coupling": ["1.26 (×2): empty", "1.61 (×2): empty"]}, "nearest_atoms": ["As -1.23 -2.27 0.75", "As 2.58 -0.07 -0.75", "As 1.23 2.27 -0.75", "As -2.59 0.07 0.75", "As 0.65 -3.18 -0.68", "As 2.43 -2.15 0.68", "As -2.43 2.16 -0.68", "As -0.65 3.19 0.68", "As -2.81 -3.56 -0.62", "As 4.49 0.66 0.62", "As 2.81 3.56 0.62", "As -4.49 -0.65 -0.62"], "next_states_found": [{"higher_by_eV": {"HSE06": 0.22}, "net_spin_μB": 0, "structure": "One As lies 0.17 Å outwards and 1.31 Å sideways from a site of As, with 3 As at 2.50, 2.55 and 2.64 Å. A site of As is empty, and around it As–As is 2.71 Å, against 3.57 Å in the perfect sheet. A site of As is empty, and around it As–As is 3.74 Å, against 3.57 Å in the perfect sheet. Of the host's atoms, these have drawn together: As–As from 3.57 to 2.71 Å. The sheet bends by 0.3 Å across the cell."}]}, {"charge": -1, "method": "HSE06", "net_spin_μB": 1, "structure": "A site of As is empty, and around it As–As is 3.02 Å, against 3.57 Å in the perfect sheet. A site of As is empty, and around it As–As is 2.98 Å, against 3.57 Å in the perfect sheet. The two sites are 2.46 Å apart.", "largest_moments_μB": ["As 0.19", "As 0.19", "As 0.16", "As 0.16"], "one_electron_levels_in_the_gap_eV": {"HSE06": ["0.01: up, filled", "0.09: up, filled", "1.30: up, filled", "1.80: up, empty", "0.24: down, filled", "0.32: down, filled", "1.85: down, empty", "2.26: down, empty"], "r²SCAN+rVV10 with spin–orbit coupling": ["0.02: filled", "0.15 (×2): filled", "1.00: filled", "1.39 (×2): empty", "1.77: empty"]}, "charge_correction_eV": 0.72, "nearest_atoms": ["As 2.57 -0.23 -0.66", "As 1.08 2.35 -0.65", "As -1.08 -2.36 0.66", "As -2.59 0.25 0.66", "As 2.51 -2.31 0.70", "As -0.75 3.33 0.70", "As 0.75 -3.34 -0.69", "As -2.51 2.32 -0.69", "As 4.43 0.57 0.70", "As 2.71 3.55 0.70", "As -4.43 -0.57 -0.70", "As -2.71 -3.55 -0.70"]}, {"charge": -2, "method": "HSE06", "net_spin_μB": 0, "structure": "A site of As is empty, and around it As–As is 3.34 Å, against 3.57 Å in the perfect sheet. A site of As is empty, and around it As–As is 3.34 Å, against 3.57 Å in the perfect sheet. The two sites are 2.46 Å apart. The sheet bends by 0.2 Å across the cell.", "largest_moments_μB": ["As 0.32", "As 0.32", "As -0.32", "As -0.32"], "one_electron_levels_in_the_gap_eV": {"HSE06": ["0.28: up, filled", "0.84: up, filled", "1.24: up, filled", "2.22: up, empty", "0.28: down, filled", "0.84: down, filled", "1.24: down, filled", "2.22: down, empty"], "r²SCAN+rVV10 with spin–orbit coupling": ["0.24 (×2): filled", "0.58 (×2): filled", "1.12 (×2): filled", "1.78 (×2): empty"]}, "charge_correction_eV": 2.84, "nearest_atoms": ["As 0.96 2.48 -0.73", "As 2.63 -0.41 -0.73", "As -2.63 0.41 0.73", "As -0.96 -2.48 0.73", "As -2.59 2.41 -0.66", "As -0.80 3.45 0.67", "As 0.80 -3.45 -0.67", "As 2.59 -2.42 0.66", "As 4.38 0.51 0.66", "As 2.64 3.54 0.67", "As -4.38 -0.51 -0.66", "As -2.64 -3.54 -0.67"], "next_states_found": [{"higher_by_eV": {"HSE06": 0.08}, "net_spin_μB": 2, "structure": "A site of As is empty, and around it As–As is 3.39 Å, against 3.57 Å in the perfect sheet. A site of As is empty, and around it As–As is 3.39 Å, against 3.57 Å in the perfect sheet. The two sites are 2.46 Å apart. The sheet bends by 0.2 Å across the cell."}]}], "run_times": ["r²SCAN+rVV10 single point in our DFT code (32 atoms): 14 s on 4 vCPUs (AMD EPYC).", "r²SCAN+rVV10 rough relaxations of the search, up to eight in turn, in our DFT code, 16 runs (30 atoms): 32 to 1,374 s each on 4 vCPUs (AMD EPYC, Intel Xeon).", "relaxations with a learned potential, and not DFT (30 atoms): 10 s on one shared H100.", "relaxations with the learned potential PET-MAD, and not DFT (30 atoms): 44 s on 16 vCPUs (Intel Xeon).", "r²SCAN+rVV10 single point in our DFT code, 5 runs (70 to 72 atoms): 25 to 103 s each on 16 vCPUs (AMD EPYC, Intel Xeon).", "r²SCAN+rVV10 relaxation in our DFT code, 14 runs (70 atoms): 84 to 421 s each on 16 vCPUs (AMD EPYC, Intel Xeon, Intel Xeon 6975P-C, Intel Xeon Platinum 8488C).", "HSE06 single point in our DFT code (72 atoms): 18 s on one H200.", "HSE06 relaxation in our DFT code, 18 runs (70 atoms): 166 to 1,415 s each on 16 vCPUs (AMD EPYC, Intel Xeon).", "HSE06 search for a lower electronic state in our DFT code, 5 runs (70 atoms): 300 to 1,009 s each on 32 vCPUs (AMD EPYC, Intel Xeon).", "screened hybrid single point in our DFT code (72 atoms): 23 s on one H200.", "screened hybrid single point with a search for a lower electronic state in our DFT code, 5 runs (70 atoms): 644 to 2,754 s each on 32 vCPUs (AMD EPYC, Intel Xeon).", "rev-vdW-DF2 single point in our DFT code (72 atoms): 17 s on 16 vCPUs (AMD EPYC).", "rev-vdW-DF2 relaxation with a search for a lower electronic state in our DFT code, 5 runs (70 atoms): 78 to 293 s each on 16 vCPUs (AMD EPYC, Intel Xeon, Intel Xeon 6975P-C).", "r²SCAN+rVV10 search for a lower electronic state in our DFT code, 4 runs (70 atoms): 104 to 463 s each on 16 vCPUs (AMD EPYC, Intel Xeon, Intel Xeon Platinum 8259CL).", "r²SCAN+rVV10 spin–orbit single point in our DFT code (72 atoms): 10 s on one H200.", "r²SCAN+rVV10 spin–orbit single point with a search for a lower electronic state in our DFT code, 3 runs (70 atoms): 124 to 255 s each on 32 vCPUs (AMD EPYC, AMD EPYC 9755)."]}